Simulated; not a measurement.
{"formula": "HoPtSb", "space_group": "F-43m", "property": "dielectric response", "method": {"name": "r²SCAN perturbation theory, at 0 K", "program": "our DFT code", "known_error": "In our tests against measurements, in r²SCAN, electronic permittivities over 5, in transition metals' compounds, were typically 16% too high (12 crystals), and static ones under 20 in those compounds were 13% off (10, mostly measured at room temperature), but no tested crystal had 4f in the core without being an oxide."}, "notes": ["In our tests on crystals that have gaps under 1.5 eV and no Pb or Bi, the electronic permittivity was up to 40% off.", "The indices and the reflectance, at normal incidence, hold well below the gap and above the vibrations, and the polarisability is by Clausius and Mossotti's relation.", "The listed frequencies are harmonic, at Γ and transverse, with each degenerate set given once. Stability away from Γ wasn't calculated.", "The static permittivity is for a cell that keeps its shape, so it leaves out any part from a piezoelectric strain.", "The remaining notes are on the crystal's structure and ground state.", "Ho is calculated as trivalent, with its 4f electrons held in the core, so their moment and levels are left out. Its PAW file is pslibrary's, regenerated with an added f projector that was set by agreement with VASP.", "The ground state's band edges weren't searched for again with spin–orbit coupling, so its gap with that may be too wide. The ground state's two gaps alone don't show whether spin–orbit coupling has inverted the bands.", "With spin–orbit coupling a gap in r²SCAN is usually too narrow, unless the bands are inverted, so it needn't be nearer the real one than the gap without.", "The ground state's values with spin–orbit coupling are our DFT code's without it, plus the changes that VASP finds in r²SCAN, since our DFT code can't add it with our PAW files that hold 4f electrons in the core."], "caution": "Some of these results are doubtful; see the notes after them.", "structure": {"cell": {"a": 6.548}, "sites": [["Ho", "4a", 0, 0, 0], ["Pt", "4c", 0.25, 0.25, 0.25], ["Sb", "4b", 0.5, 0.5, 0.5]], "relaxed_in": "r²SCAN", "starting_structure": "a calculated one from the Materials Project"}, "values": {"static_permittivity": 19.6, "electronic_permittivity": 18.1, "ionic_permittivity": 1.47, "refractive_index": 4.25, "principal_refractive_indices": [4.253, 4.253, 4.253], "birefringence": 0.0, "reflectance_below_the_gap": 0.384, "electronic_polarisability_Å3_per_formula_unit": 14.3, "static_permittivity_tensor": [[19.6, 0, 0], [0, 19.6, 0], [0, 0, 19.6]], "electronic_permittivity_tensor": [[18.1, 0, 0], [0, 18.1, 0], [0, 0, 18.1]], "born_charges_e": [{"site": "Ho", "mean": 1.75}, {"site": "Pt", "mean": -1.93}, {"site": "Sb", "mean": 0.18}], "infrared_active_frequencies_cm-1": [128, 151], "permittivity_that_each_adds": [1.06, 0.41], "other_optical_frequencies_cm-1": [], "highest_polar_longitudinal_frequency_cm-1": 153}, "ground_state": {"method": "r²SCAN", "program": "our DFT code", "energy_above_hull_meV_per_atom": 0, "magnetic_order_without_4f_moments": "none"}, "notes_on_the_results": {"notes": ["The k-mesh may be coarse for the vibrations. It wasn't refined further, since a small error in their forces would change the static permittivity by under 4%.", "The least direct gap is only 0.39 eV in r²SCAN, whose gaps are usually too narrow, so the electronic permittivity and the figures that grow with it may be too large. In our tests r²SCAN's ε∞ was 7% above measurement in GaAs, but 29% in Cu₂O, whose band edge has d states.", "Of the 1.47 that the ions add to the mean permittivity, 1.06 comes from the vibration at 128 cm⁻¹ (kinetic energy 56% Pt, 33% Sb and 10% Ho) and 0.41 from that at 151 cm⁻¹ (55% Ho and 42% Sb). The polar vibrations' mean frequency, weighted by what each adds and taken over inverse squares, is 133 cm⁻¹.", "The lowest optical vibration's kinetic energy is 56% Pt, 33% Sb and 10% Ho, and the highest one's 55% Ho and 42% Sb.", "Spin–orbit coupling more than halves the gap in r²SCAN, so these values, which leave it out, may be far off.", "The remaining notes are on the crystal's structure and ground state.", "Without spin–orbit coupling, a narrow gap in r²SCAN of a compound of Sb, Te, Hg or Tl can be too wide as well as too narrow."]}, "run_times": {"this_property": ["Our DFT code, r²SCAN DFPT Γ-point phonons, permittivity and Born charges with their ground state (3 atoms, 8×8×8 k-mesh, 10×10×10 non-uniform k-mesh for the field's response in a reduced basis): 2.6 min on 4 vCPUs (AMD EPYC)."]}}